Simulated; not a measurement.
{"material": "Ta(110) on YF₃(001) (β-YF₃ structure)", "family": "metal films on oxides and halides", "design": {"metal": "Ta(110)", "substrate": "YF3(001)"}, "interface": "Ta(110) on YF₃(001) (β-YF₃ structure)", "metal_structure": "bcc", "model": "A clean film on a clean face, at 0 K. It is strained to a common cell with at least six of its atoms to a layer, and never to a smaller one or a multiple of that, even where the two lattices match, so it usually meets the face at many different sites. The work of adhesion is the work to part them, or twice the metal's surface energy if that is less. The contact angle follows from it by the Young–Dupré equation.", "method": "r²SCAN+rVV10 with PAW at 450 eV, in the DFT code. The learned potential PET-MAD searched for the face's reconstruction and the film's placing, and DFT relaxed the lowest that it found, with the ceramic's lower half held and the film's outer layers rigid. There is no dipole correction. Each material's crystal and surface energy, and an insulator's band edges, were calculated once beforehand, and aren't among this design's timed runs.", "check_against_measurements": {"summary": "The work of adhesion was compared with published wetting, mostly read at second hand (Harding 1970, Ogino 1973, Li 1992, Gladkikh 2015, and others). Nearly all is of liquid drops, whose works were divided by 0.78, the median ratio of the liquids' measured tensions to the calculated surface energies. On 46 pairs, changes were 0.73 J/m² off, against 0.84 for predicting none, but changes of substrate alone were no better than predicting none, and Fe, Co and Ni on silica came out about 1 J/m² too low. So the least change is supported only for a change of metal. A single contact angle, fitted to all pairs, does better, at 0.60. Pairs that reacted in the laboratory were left out, though some are allowed here, such as Ti on MgO. The angle was not scored, and the height and the barrier are unchecked. Three pairs that were found later, on Y₂O₃ and BaTiO₃, were missed by 0.4 to 0.6 J/m², and leave those figures nearly as they are. Only 16 of the listed crystals were compared, so the rest are unchecked, as are films of Sb, Bi and compounds.", "properties": {"work of adhesion": {"bar": "missed, with an error in a change of 0.73 J/m² where at most 0.45 was allowed, and 73% of signs right where 80% were needed", "least_change_taken_as_resolved": "0.8 J/m²"}}, "failed": {"a work of adhesion's change between two substrates": "an error in a change of 0.68 J/m², against a bar of 0.45 and 0.60 for predicting no change"}}, "known_limit": "The work to part is the strained film's, while the metal's surface energy is the unstrained one. The contact angle, the cap on the work of adhesion and any interface energy therefore mix the two, and may be biased where the strain changes the film's area by over 5%, as it does in this cell. The size of that bias wasn't calculated.", "work_of_adhesion_J_per_m2": 1.12, "work_to_part_J_per_m2": 1.12, "work_to_part_before_sides_relax_J_per_m2": 1.98, "work_to_part_by_PET_MAD_J_per_m2": 0.96, "given_back_as_sides_relax_J_per_m2": {"film": 0.31, "ceramic": 0.55}, "contact_angle_degrees": 128, "metal_surface_energy_J_per_m2": 2.86, "ceramic_surface_energy_mean_of_both_faces_J_per_m2": 1.05, "first_layer_above_highest_ceramic_atom_angstrom": 2.16, "first_layer_to_nearest_ceramic_atom": {"Ta–F": {"least_angstrom": 2.07, "mean_angstrom": 2.86, "film_atoms": 12, "film_atoms_near_the_least": 6, "near_means_within_angstrom": 0.35}, "Ta–Y": {"least_angstrom": 3.26, "mean_angstrom": 3.55, "film_atoms": 12, "film_atoms_near_the_least": 6, "near_means_within_angstrom": 0.35}}, "in_the_top_angstrom_of_a_cell_of_the_bare_face": "3 F and 1 Y", "area_angstrom2": 87.0, "film_principal_strains": [-0.0218, -0.0344], "angle_as_laid_between_film_shortest_in_plane_bond_and_face_shortest_repeat_degrees": 55.1, "k_mesh": [4, 2, 1], "electron_barrier_with_HSE06_edges_eV": 3.47, "ceramic_HSE06_gap_on_its_mesh_eV": 10.32, "barrier_range_over_the_middle_atoms_eV": 1.02, "barrier_definition": "The bulk's HSE06 conduction edge, lined up on the electrostatic potential at the slab's middle atoms, less the slab's r²SCAN+rVV10 Fermi level. The range is the span of those atoms' line-ups. That span is between single sites of a thin, relaxed slab, and isn't the mean's error. In 173 test designs the innermost atoms alone moved the mean by at most about 0.25 eV.", "bulk_HSE06_and_r2SCAN_edges_seconds_on_16_CPUs": 31, "crystals": ["YF₃ is indexed in Pnma, with a = 6.364 Å, b = 6.838 Å, c = 4.347 Å, as DFT relaxed it. It started from the Crystallography Open Database's entry 4124705, which PET-MAD relaxed first."], "structure_relaxed_by_PET_MAD": {"cell_angstrom": [[6.364, 0.0, 0.0], [0.0, 13.677, 0.0], [0.0, 0.0, 28.685]], "elements": ["F", "F", "F", "F", "F", "F", "Y", "Y", "Y", "Y", "F", "F", "F", "F", "F", "F", "F", "F", "F", "F", "F", "F", "Y", "Y", "Y", "Y", "F", "F", "F", "F", "F", "F", "F", "F", "F", "F", "F", "F", "Y", "Y", "Y", "Y", "F", "F", "F", "F", "F", "F", "F", "F", "F", "F", "F", "F", "Y", "Y", "Y", "Y", "F", "F", "F", "F", "F", "F", "Ta", "Ta", "Ta", "Ta", "Ta", "Ta", "Ta", "Ta", "Ta", "Ta", "Ta", "Ta", "Ta", "Ta", "Ta", "Ta", "Ta", "Ta", "Ta", "Ta", "Ta", "Ta", "Ta", "Ta", "Ta", "Ta", "Ta", "Ta", "Ta", "Ta", "Ta", "Ta", "Ta", "Ta", "Ta", "Ta", "Ta", "Ta", "Ta", "Ta", "Ta", "Ta", "Ta", "Ta", "Ta", "Ta", "Ta", "Ta"], "positions_angstrom": [[2.521, 3.184, 5.501], [2.521, 10.023, 5.501], [2.522, 0.232, 5.5], [2.522, 7.071, 5.5], [0.271, 5.128, 6.167], [0.271, 11.967, 6.167], [3.981, 1.709, 6.3], [3.981, 8.547, 6.3], [2.376, 5.128, 6.665], [2.376, 11.966, 6.665], [6.081, 1.709, 6.825], [6.081, 8.548, 6.825], [4.338, 3.858, 6.897], [4.338, 10.697, 6.897], [4.338, 6.398, 6.897], [4.338, 13.237, 6.897], [1.156, 3.779, 8.04], [1.156, 10.618, 8.04], [1.156, 6.478, 8.039], [1.156, 13.316, 8.039], [3.018, 1.71, 8.199], [3.018, 8.548, 8.199], [5.627, 5.129, 8.245], [5.627, 11.967, 8.245], [0.832, 1.71, 8.853], [0.832, 8.548, 8.853], [3.321, 5.129, 8.955], [3.321, 11.967, 8.955], [5.308, 2.987, 9.094], [5.308, 9.826, 9.094], [5.308, 0.432, 9.094], [5.308, 7.271, 9.094], [2.21, 2.99, 10.254], [2.112, 9.807, 10.313], [2.114, 0.448, 10.312], [2.21, 7.267, 10.253], [0.265, 5.128, 10.448], [0.168, 11.968, 10.356], [4.054, 1.693, 10.528], [4.054, 8.563, 10.527], [2.502, 5.128, 10.966], [2.299, 11.966, 10.966], [6.224, 1.754, 11.184], [6.224, 8.5, 11.184], [4.344, 3.851, 11.479], [4.209, 10.708, 11.402], [4.344, 6.406, 11.477], [4.21, 13.225, 11.4], [1.386, 3.867, 12.522], [0.975, 10.73, 12.52], [1.385, 6.39, 12.52], [0.977, 13.203, 12.519], [3.094, 1.695, 12.524], [3.095, 8.56, 12.524], [5.847, 5.128, 12.688], [5.409, 11.968, 12.857], [1.05, 1.653, 13.095], [1.052, 8.602, 13.092], [4.042, 5.134, 13.902], [3.23, 11.969, 13.614], [5.79, 3.039, 13.785], [5.152, 9.817, 13.713], [5.159, 0.442, 13.711], [5.793, 7.219, 13.786], [6.184, 16.579, 15.939], [7.743, 18.812, 16.245], [6.302, 11.974, 16.233], [7.834, 14.262, 16.212], [9.328, 16.477, 16.15], [4.428, 18.815, 15.918], [6.186, 7.37, 15.94], [7.835, 9.686, 16.209], [9.395, 11.978, 15.709], [4.72, 14.218, 15.784], [9.33, 7.473, 16.151], [4.724, 9.733, 15.784], [4.609, 16.532, 18.385], [6.154, 18.812, 18.41], [4.599, 11.974, 18.357], [6.185, 14.24, 18.4], [7.779, 16.527, 18.424], [9.373, 18.812, 18.435], [4.61, 7.415, 18.385], [6.185, 9.708, 18.399], [7.843, 11.975, 18.434], [9.433, 14.272, 18.397], [7.78, 7.422, 18.424], [9.434, 9.676, 18.397], [6.202, 16.537, 20.854], [7.793, 18.816, 20.854], [6.202, 11.978, 20.854], [7.793, 14.257, 20.854], [9.384, 16.537, 20.854], [4.611, 18.816, 20.854], [6.202, 7.419, 20.854], [7.793, 9.698, 20.854], [9.384, 11.978, 20.854], [4.611, 14.257, 20.854], [9.384, 7.419, 20.854], [4.611, 9.698, 20.854], [4.611, 16.537, 23.185], [6.202, 18.816, 23.185], [4.611, 11.978, 23.185], [6.202, 14.257, 23.185], [7.793, 16.537, 23.185], [9.384, 18.816, 23.185], [4.611, 7.419, 23.185], [6.202, 9.698, 23.185], [7.793, 11.978, 23.185], [9.384, 14.257, 23.185], [7.793, 7.419, 23.185], [9.384, 9.698, 23.185]]}, "structure_relaxed_by_DFT": {"cell_angstrom": [[6.364, 0.0, 0.0], [0.0, 13.677, 0.0], [0.0, 0.0, 28.685]], "elements": ["F", "F", "F", "F", "F", "F", "Y", "Y", "Y", "Y", "F", "F", "F", "F", "F", "F", "F", "F", "F", "F", "F", "F", "Y", "Y", "Y", "Y", "F", "F", "F", "F", "F", "F", "F", "F", "F", "F", "F", "F", "Y", "Y", "Y", "Y", "F", "F", "F", "F", "F", "F", "F", "F", "F", "F", "F", "F", "Y", "Y", "Y", "Y", "F", "F", "F", "F", "F", "F", "Ta", "Ta", "Ta", "Ta", "Ta", "Ta", "Ta", "Ta", "Ta", "Ta", "Ta", "Ta", "Ta", "Ta", "Ta", "Ta", "Ta", "Ta", "Ta", "Ta", "Ta", "Ta", "Ta", "Ta", "Ta", "Ta", "Ta", "Ta", "Ta", "Ta", "Ta", "Ta", "Ta", "Ta", "Ta", "Ta", "Ta", "Ta", "Ta", "Ta", "Ta", "Ta", "Ta", "Ta", "Ta", "Ta", "Ta", "Ta"], "positions_angstrom": [[2.521, 3.184, 5.501], [2.521, 10.023, 5.501], [2.522, 0.232, 5.5], [2.522, 7.071, 5.5], [0.271, 5.128, 6.167], [0.271, 11.967, 6.167], [3.981, 1.709, 6.3], [3.981, 8.547, 6.3], [2.376, 5.128, 6.665], [2.376, 11.966, 6.665], [6.081, 1.709, 6.825], [6.081, 8.548, 6.825], [4.338, 3.858, 6.897], [4.338, 10.697, 6.897], [4.338, 6.398, 6.897], [4.338, 13.237, 6.897], [1.156, 3.779, 8.04], [1.156, 10.618, 8.04], [1.156, 6.478, 8.039], [1.156, 13.316, 8.039], [3.018, 1.71, 8.199], [3.018, 8.548, 8.199], [5.627, 5.129, 8.245], [5.627, 11.967, 8.245], [0.832, 1.71, 8.853], [0.832, 8.548, 8.853], [3.321, 5.129, 8.955], [3.321, 11.967, 8.955], [5.308, 2.987, 9.094], [5.308, 9.826, 9.094], [5.308, 0.432, 9.094], [5.308, 7.271, 9.094], [2.221, 2.996, 10.224], [2.138, 9.815, 10.281], [2.138, 0.442, 10.28], [2.22, 7.261, 10.224], [0.278, 5.129, 10.391], [0.245, 11.967, 10.269], [4.057, 1.69, 10.546], [4.055, 8.568, 10.545], [2.513, 5.128, 10.986], [2.335, 11.968, 11.018], [6.24, 1.759, 11.14], [6.238, 8.499, 11.137], [4.35, 3.849, 11.44], [4.245, 10.71, 11.381], [4.35, 6.408, 11.44], [4.246, 13.225, 11.38], [1.368, 3.862, 12.472], [0.965, 10.721, 12.448], [1.368, 6.394, 12.472], [0.966, 13.214, 12.447], [3.048, 1.706, 12.482], [3.048, 8.55, 12.482], [5.851, 5.129, 12.665], [5.442, 11.969, 12.892], [1.012, 1.646, 13.108], [1.01, 8.612, 13.101], [4.023, 5.131, 13.811], [3.232, 11.972, 13.513], [5.753, 3.053, 13.721], [5.143, 9.79, 13.628], [5.146, 0.474, 13.627], [5.752, 7.209, 13.72], [6.146, 16.597, 15.918], [7.706, 18.812, 16.151], [6.24, 11.975, 16.184], [7.808, 14.265, 16.16], [9.335, 16.469, 16.12], [4.37, 18.813, 15.85], [6.146, 7.351, 15.919], [7.808, 9.685, 16.157], [9.378, 11.976, 15.646], [4.72, 14.224, 15.703], [9.335, 7.48, 16.12], [4.722, 9.725, 15.704], [4.58, 16.536, 18.387], [6.135, 18.814, 18.388], [4.57, 11.976, 18.337], [6.165, 14.248, 18.388], [7.746, 16.524, 18.432], [9.331, 18.814, 18.41], [4.581, 7.416, 18.387], [6.166, 9.704, 18.387], [7.804, 11.976, 18.438], [9.392, 14.269, 18.381], [7.746, 7.428, 18.431], [9.392, 9.682, 18.38], [6.17, 16.536, 20.78], [7.761, 18.815, 20.78], [6.17, 11.977, 20.78], [7.761, 14.256, 20.78], [9.352, 16.536, 20.78], [4.579, 18.815, 20.78], [6.17, 7.418, 20.78], [7.761, 9.697, 20.78], [9.352, 11.977, 20.78], [4.579, 14.256, 20.78], [9.352, 7.418, 20.78], [4.579, 9.697, 20.78], [4.579, 16.536, 23.11], [6.17, 18.815, 23.11], [4.579, 11.977, 23.11], [6.17, 14.256, 23.11], [7.761, 16.536, 23.11], [9.352, 18.815, 23.11], [4.579, 7.418, 23.11], [6.17, 9.697, 23.11], [7.761, 11.977, 23.11], [9.352, 14.256, 23.11], [7.761, 7.418, 23.11], [9.352, 9.697, 23.11]]}, "run_times": ["search of a film's placings with PET-MAD (112 atoms): 65 s on 16 vCPUs (Intel Xeon).", "r²SCAN+rVV10 relaxation of a slab, 5 runs (48 to 112 atoms): 48 to 499 s each on 16 vCPUs (AMD EPYC).", "r²SCAN+rVV10 levels of a slab (112 atoms): 81 s on 16 vCPUs (AMD EPYC)."]}